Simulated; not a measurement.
{"conductor": "Mo (bcc)", "boundary": "Σ3 (111)[1-10] symmetric tilt boundary", "disorientation_deg": 60.0, "guest": "Sc", "series": ["The resistance that guests add to the Σ3 (111)[1-10] symmetric tilt boundary of Mo (bcc)", "The resistance that Sc adds to conductors' grain boundaries"], "method": "Landauer transmission at zero bias between two semi-infinite perfect crystals, from plane-wave PAW DFT in our DFT code, in r²SCAN, PBEsol and LAK (the meta-GGA of Lebeda, Aschebrock and Kümmel), all on one structure. The junction's potential comes from a slab of 53 atoms, with about 15 Å or more of each crystal, k-points that span 38 Å or more, a Gaussian smearing of 0.1 eV and no search for lower electronic states. Each crystal's potential comes from a bulk run of its own. The plane waves fade out smoothly around 450 eV in r²SCAN, 300 eV in PBEsol and 570 eV in LAK. The conductance per area, G, is averaged over the electrons' energies at 300 K, with the atoms at rest, and is summed over 1,888 inequivalent k-points in r²SCAN, which the program refined. With G₁ and G₂ the perfect crystals' ballistic conductances, the specific resistance is 1/G − (1/G₁ + 1/G₂)/2, a formula that takes the arriving electrons' directions to be randomised. 1 fΩ m² is 10⁻¹⁵ Ω m². Those sizes and methods are of the cell with 5.82 guests per nm². The clean boundary has the same cutoffs, in its own repeat.", "structure_found_by": "The clean boundary is flat, ordered and at 0 K. 2,861 trials on interatomic potentials, ranked by the learned potential PET-MAD, proposed its forms. r²SCAN relaxed the best in a periodic bicrystal, whose boundaries are about 14 Å apart, and this is the lowest that ended soundly, or the simplest that ties with it. It was then set between two perfect crystals at r²SCAN's lattice, which were held at the offset of that bicrystal's grains, and r²SCAN relaxed the 19 Å between them again, in a slab with about 7 Å or more of each. At 1.45 guests per nm², a learned potential proposed the guest's sites, r²SCAN relaxed 7 of them, and the lowest sound one was taken. Each denser cell starts from that site in a smaller repeat, with no new search, so it needn't be the lowest form at its coverage, and whether it would form wasn't calculated. Every cell was relaxed as a bicrystal with guests at one of its two boundaries, whose grains could part and slide, and then between perfect crystals as the clean one was. The guests are an ordered array, and not a random one. The dilute guest had no moment over 0.1 μB, so no cell has spin.", "tests": "On 15 ordered grain boundaries in 11 conductors, 25 Å of each crystal in the slab changed the resistance by at most 0.5%. Relaxing a region about 10 Å thicker around each of those boundaries changed its resistance by at most 2%. As a second code, SIESTA with TBtrans repeated 200 of our smaller ordered boundaries in PBEsol, on the same structures and by the same formula. Of those, 95 had a guest, and 183 were drawn at random. It gave no result on 2 more. Our DFT code's whole resistance differed from SIESTA's by a median 1.3%, and by at most 20%. In seven null tests, in which the guest was the host's own atom in a shaken supercell, the resistance came within 1.5% of the clean boundary's, and our margin for a real change is twice that. Without the refined run, what the guests add in the main method moved by a median 0.2% of the clean boundary's resistance, and by at most 3%, in 51 cells of 19 cases. A null test at copper's coherent twin was then 3.6% off, so without that run the margin is 7% at a boundary that reflects under a tenth.", "lab_check": "We found no usable measurement of what a known amount of an impurity adds to a boundary's resistance. On elemental metals' clean boundaries this method missed its lab check, as in earlier studies, since real polycrystals resisted up to several times as much.", "the_dilute_site": {"about": "In r²SCAN, PBEsol and RPBE, on r²SCAN's structures, scaled to each method's lattice, at a fixed length and at 0 K. A negative energy favours the boundary over the guest's lowest site in the bulk. In 20 tests, twice the area moved such an energy by about 0.04 eV on average (3 to 6% of the mean size), and by 0.2 eV at most. The lab check above isn't of these energies.", "sort": "in place of Mo", "distance_from_the_boundary's_plane_A": 0.01, "segregation_energy_eV": {"r²SCAN": -0.45, "PBEsol": -0.31, "RPBE": -0.41}}, "by_coverage": [{"guests_per_nm2": 1.45, "guests'_spacing_along_their_rows_and_between_those_A": [8.9, 7.7], "doubts": ["Some of these results are doubtful; see the notes after them."], "results": {"r²SCAN": {"specific_resistance_fOhm_m2": 0.784, "conductance_per_fOhm_m2": 0.6213, "perfect_crystal's_ballistic_conductance_per_fOhm_m2": 1.21, "percent_of_channels_reflected": 48.7, "program's_estimate_of_the_k_sum's_error_in_the_conductance_percent": 0.8}, "PBEsol": {"specific_resistance_fOhm_m2": 0.773, "conductance_per_fOhm_m2": 0.6366, "perfect_crystal's_ballistic_conductance_per_fOhm_m2": 1.25, "percent_of_channels_reflected": 49.2, "program's_estimate_of_the_k_sum's_error_in_the_conductance_percent": 0.8}, "LAK": {"specific_resistance_fOhm_m2": 0.806, "conductance_per_fOhm_m2": 0.5998, "perfect_crystal's_ballistic_conductance_per_fOhm_m2": 1.16, "percent_of_channels_reflected": 48.4, "program's_estimate_of_the_k_sum's_error_in_the_conductance_percent": 0.9}}, "clean_boundary's_specific_resistance_fOhm_m2": {"r²SCAN": 0.787, "PBEsol": 0.772, "LAK": 0.807}, "added_resistance_fOhm_m2": {"r²SCAN": -0.003, "PBEsol": 0.0, "LAK": -0.001}, "added_as_percent_of_the_clean": {"r²SCAN": 0, "PBEsol": 0, "LAK": 0}, "agreement": "The change is within our margin of 3% in every method.", "in_r²SCAN": {"guest's_neighbours_within_1.25_times_its_shortest_bonds_A": {"Mo": [2.91, 2.91, 2.91, 2.91, 2.91, 2.91, 2.91, 2.91, 3.24, 3.24, 3.24, 3.24, 3.24, 3.24]}, "widening_over_the_clean_boundary_A": 0.1, "grains'_slide_from_the_start_A": 0.26, "largest_change_in_a_distance_under_3.5_A_from_the_start_A": 0.12, "guest's_Bader_charge_e": 1.46}, "notes_on_the_results": {"doubts": ["In r²SCAN and PBEsol and LAK this cell or the clean one lacks the second, refined self-consistent run, so their difference is less sure."]}}, {"guests_per_nm2": 2.91, "guests'_spacing_along_their_rows_and_between_those_A": [4.5, 7.7], "doubts": ["Some of these results are doubtful; see the notes after them."], "results": {"r²SCAN": {"specific_resistance_fOhm_m2": 0.859, "conductance_per_fOhm_m2": 0.5931, "perfect_crystal's_ballistic_conductance_per_fOhm_m2": 1.21, "percent_of_channels_reflected": 51.0, "program's_estimate_of_the_k_sum's_error_in_the_conductance_percent": 0.9}, "PBEsol": {"specific_resistance_fOhm_m2": 0.841, "conductance_per_fOhm_m2": 0.6096, "perfect_crystal's_ballistic_conductance_per_fOhm_m2": 1.25, "percent_of_channels_reflected": 51.3, "program's_estimate_of_the_k_sum's_error_in_the_conductance_percent": 0.9}, "LAK": {"specific_resistance_fOhm_m2": 0.895, "conductance_per_fOhm_m2": 0.5698, "perfect_crystal's_ballistic_conductance_per_fOhm_m2": 1.16, "percent_of_channels_reflected": 51.0, "program's_estimate_of_the_k_sum's_error_in_the_conductance_percent": 0.9}}, "clean_boundary's_specific_resistance_fOhm_m2": {"r²SCAN": 0.787, "PBEsol": 0.772, "LAK": 0.807}, "added_resistance_fOhm_m2": {"r²SCAN": 0.073, "PBEsol": 0.069, "LAK": 0.088}, "added_as_percent_of_the_clean": {"r²SCAN": 9, "PBEsol": 9, "LAK": 11}, "agreement": "All 3 methods with a value have it raise the resistance, by 9% to 11%.", "in_r²SCAN": {"guest's_neighbours_within_1.25_times_its_shortest_bonds_A": {"Mo": [2.89, 2.9, 2.91, 2.91, 2.92, 2.92, 2.94, 2.94, 3.24, 3.24, 3.25, 3.25, 3.27, 3.28]}, "widening_over_the_clean_boundary_A": 0.16, "grains'_slide_from_the_start_A": 0.31, "largest_change_in_a_distance_under_3.5_A_from_the_start_A": 0.14, "guest's_Bader_charge_e": 1.46}, "notes_on_the_results": {"doubts": ["In r²SCAN and PBEsol and LAK this cell or the clean one lacks the second, refined self-consistent run, so their difference is less sure."]}}, {"guests_per_nm2": 5.82, "guests'_spacing_along_their_rows_and_between_those_A": [4.5, 3.9], "doubts": ["Some of these results are doubtful; see the notes after them."], "results": {"r²SCAN": {"specific_resistance_fOhm_m2": 1.4, "conductance_per_fOhm_m2": 0.4494, "perfect_crystal's_ballistic_conductance_per_fOhm_m2": 1.21, "percent_of_channels_reflected": 62.9, "program's_estimate_of_the_k_sum's_error_in_the_conductance_percent": 0.7}, "PBEsol": {"specific_resistance_fOhm_m2": 1.32, "conductance_per_fOhm_m2": 0.4725, "perfect_crystal's_ballistic_conductance_per_fOhm_m2": 1.25, "percent_of_channels_reflected": 62.2, "program's_estimate_of_the_k_sum's_error_in_the_conductance_percent": 0.8}, "LAK": {"specific_resistance_fOhm_m2": 1.51, "conductance_per_fOhm_m2": 0.4216, "perfect_crystal's_ballistic_conductance_per_fOhm_m2": 1.16, "percent_of_channels_reflected": 63.7, "program's_estimate_of_the_k_sum's_error_in_the_conductance_percent": 0.7}}, "clean_boundary's_specific_resistance_fOhm_m2": {"r²SCAN": 0.787, "PBEsol": 0.772, "LAK": 0.807}, "added_resistance_fOhm_m2": {"r²SCAN": 0.613, "PBEsol": 0.543, "LAK": 0.705}, "added_as_percent_of_the_clean": {"r²SCAN": 78, "PBEsol": 70, "LAK": 87}, "agreement": "All 3 methods with a value have it raise the resistance, by 70% to 87%.", "in_r²SCAN": {"guest's_neighbours_within_1.25_times_its_shortest_bonds_A": {"Mo": [2.87, 2.88, 2.88, 2.88, 2.88, 2.88, 3.0, 3.0, 3.27, 3.27, 3.27, 3.27, 3.27, 3.27]}, "widening_over_the_clean_boundary_A": 0.24, "grains'_slide_from_the_start_A": 0.3, "largest_change_in_a_distance_under_3.5_A_from_the_start_A": 0.15, "guest's_Bader_charge_e": 1.46}, "notes_on_the_results": {"doubts": ["In r²SCAN and PBEsol and LAK this cell or the clean one lacks the second, refined self-consistent run, so their difference is less sure."]}}], "the_boundary": {"about": "In r²SCAN, for the clean boundary in the periodic bicrystal. A bond joins atoms within 3.8 Å. An atom is disturbed if its neighbours lie, as a root mean square, over a tenth of the shortest bond from their places in either grain.", "lattice_constants_A": [3.151, 3.151, 3.151], "energy_J_m2": 2.026, "excess_volume_A3_per_A2": 0.26, "repeat's_area_A2": 17.2, "the_boundary's_plane_is": "no mirror or glide plane", "disturbed_atoms_per_nm2": 29.1, "net_bonds_missing_per_nm2": 23.3, "shortest_distances_A": {"bicrystal": {"Mo–Mo": 2.44}, "bulk": {"Mo–Mo": 2.73}}}, "structure_at_5.82_guests_per_nm2": {"guest's_place_among_the_atoms_between_counted_from_0": 10, "repeat_in_the_plane_A": [[4.4559, 0.0, 0.0], [2.2279, 3.8589, 0.0]], "lower_crystal": {"fills_the_heights_below_A": 4.24, "vectors_A": [[2.2279, -3.8589, 0.0], [4.4559, 0.0, 0.0], [2.2279, -1.2863, 0.9096]], "atoms_A": [["Mo", 1.099, 0.645, 6.514]]}, "atoms_between_A": [["Mo", 5.555, 3.218, 4.706], ["Mo", 3.327, 1.931, 5.593], ["Mo", 1.099, 0.645, 6.522], ["Mo", 5.555, 3.218, 7.415], ["Mo", 3.327, 1.932, 8.347], ["Mo", 1.099, 0.645, 9.239], ["Mo", 5.555, 3.218, 10.161], ["Mo", 3.327, 1.932, 11.033], ["Mo", 1.099, 0.646, 12.023], ["Mo", 5.555, 3.218, 12.753], ["Sc", 3.327, 1.932, 14.038], ["Mo", 5.555, 3.218, 15.322], ["Mo", 1.099, 0.646, 16.052], ["Mo", 3.327, 1.932, 17.042], ["Mo", 5.555, 3.218, 17.914], ["Mo", 1.099, 0.646, 18.836], ["Mo", 3.327, 1.932, 19.728], ["Mo", 5.555, 3.218, 20.66], ["Mo", 1.099, 0.646, 21.553], ["Mo", 3.327, 1.932, 22.482], ["Mo", 5.555, 3.218, 23.369]], "upper_crystal": {"fills_the_heights_above_A": 23.835, "vectors_A": [[-2.2279, 3.8589, 0.0], [-4.4559, 0.0, 0.0], [-2.2279, 1.2863, 0.9096]], "atoms_A": [["Mo", 5.555, 3.219, 20.652]]}}, "run_times": ["r²SCAN relaxation between two leads, in our DFT code, 2 runs (37 atoms): 53 to 72 s each on 16 vCPUs (AMD EPYC).", "r²SCAN relaxation of a bicrystal and its third vector, in our DFT code (120 atoms): 295 s on 32 vCPUs (Intel Xeon).", "r²SCAN relaxation of a bicrystal and its third vector, in our DFT code (120 atoms): 15 s on one H200.", "r²SCAN relaxation between two leads, in our DFT code, 2 runs (74 to 148 atoms): 135 to 457 s each on 32 vCPUs (Intel Xeon).", "r²SCAN transmission in our DFT code (212 atoms): 455 s on one H100.", "PBEsol transmission in our DFT code (212 atoms): 388 s on one H100.", "LAK transmission in our DFT code, 2 runs (106 to 212 atoms): 156 to 450 s each on one H100.", "r²SCAN transmission in our DFT code, 2 runs (53 atoms): 721 to 2,008 s each on 16 vCPUs (AMD EPYC, Intel Xeon 6975P-C).", "PBEsol transmission in our DFT code, 2 runs (53 atoms): 508 to 603 s each on 16 vCPUs (AMD EPYC, AMD EPYC 9R45).", "LAK transmission in our DFT code, 2 runs (53 atoms): 1,828 to 2,877 s each on 16 vCPUs (AMD EPYC, Intel Xeon).", "r²SCAN relaxation of a bicrystal and its third vector, in our DFT code, 4 runs (30 to 60 atoms): 35 to 171 s each on 16 vCPUs (AMD EPYC, Intel Xeon).", "r²SCAN transmission in our DFT code (106 atoms): 2,926 s on 32 vCPUs (AMD EPYC 9755).", "PBEsol transmission in our DFT code (106 atoms): 2,487 s on 32 vCPUs (Intel Xeon)."]}